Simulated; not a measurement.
{"formula": "FeCo3", "space_group": "P4/mmm", "property": "optical response and colour of a metal", "method": {"name": "r²SCAN", "program": "dft", "known_error": "In our tests on 21 metals, its reflectance near 633 nm missed the measured one by 4 percentage points in the median, but by 19 to 28 in copper, TiN and AuAl₂, and in an earlier test by 38 in VN."}, "notes": ["The spectrum is that of independent particles, without local fields or spin–orbit coupling. The free electrons' damping isn't calculated, but taken as 0.1 eV. The transitions between bands are smeared by 0.1 eV, and their lifetimes, which would smooth peaks and dips, are left out.", "A reflectance is a flat surface's at normal incidence, and the colour is that of its mirror reflection in daylight. They and ε are means over polarisations. The film is free-standing and has that mean ε, and the sunlight is AM1.5G. The sphere is far smaller than the wavelength, and a value for a range is a mean over photon energy.", "These are the figures of the magnetic order that is given, and can change much with that order. The plasma energy and colour can be far off if the moments are false.", "The lowest plasmon is taken as the first energy at which ε₁ rises through zero with an ε₂ under 2, or under 5 if that zero is sharp. The strongest peak of energy loss can lie far higher. Over 8 eV ε₁ often grazes zero, so the plasmon can be many eV wide, and another zero could have counted. Its energy hasn't been tested against measurement.", "The remaining notes are on the crystal's structure and ground state.", "r²SCAN puts the magnetic metals Cr, Fe and Co too low in energy beside many of their compounds, so one that has been made can seem unstable, most of all where that element is among its competing phases.", "r²SCAN can give a metal moments that are too large, or that the real one lacks, and can choose the wrong order."], "caution": "The crystal's structure or ground state is in some doubt; see the notes after the results.", "values": {"unscreened_plasma_energy_of_free_electrons_eV": 7.11, "least_unscreened_plasma_energy_over_polarisations_eV": 6.67, "polarisation_of_plasmon_and_onset": "none, as they are those of the mean ε", "lowest_plasmon_eV": 12.06, "interband_onset_eV": null, "reflectance_percent": {"450 nm": 56, "550 nm": 62, "633 nm": 64, "650 nm": 64}, "permittivity_at_633_nm": {"ε1": -8.8, "ε2": 23}, "interband_ε2": {"0.5 eV": 45, "0.75 eV": 38, "1 eV": 29, "1.25 eV": 24, "1.5 eV": 22, "2 eV": 22, "3 eV": 15, "5 eV": 4.6}, "plasmonic_quality_−ε1/ε2_at_633_nm": 0.38, "colour_CIELAB": {"L*": 83, "a*": 0, "b*": 4, "C*": 4}, "sunlight_absorbed_by_an_opaque_piece_percent": 31, "daylight_through_a_10_nm_film_percent": 20, "width_of_hyperbolic_range_eV": 0.0, "absorption_of_a_small_sphere_in_water_um2_per_um3": {"400 to 700 nm": 14, "700 to 1350 nm": 4.4}, "mean_interband_ε2_from_800_to_2500_nm": 30}, "structure": {"cell": {"a": 2.473, "c": 7.252}, "sites": [["Fe", "1a", 0, 0, 0], ["Co", "1b", 0, 0, 0.5], ["Co", "2h", 0.5, 0.5, 0.261]], "relaxed_in": "r²SCAN", "starting_structure": "a calculated one from the Materials Project"}, "ground_state": {"method": "r²SCAN", "program": "dft", "energy_above_hull_meV_per_atom": 110, "magnetic_order": "ferromagnetic"}, "notes_on_the_results": {"notes": ["The free electrons' plasma energy is 7.11 eV (7.3 across c and 6.7 along c). With the transitions between bands, the lowest plasmon lies at 12.06 eV, where the mean ε₁ rises through zero and ε₂, with the free electrons' part, is 1.7.", "Up to 8 eV, the mean ε₂ of the transitions between bands has a local peak of 5.1 at 7.6 eV. It is already over 1 at 0.3 eV, the lowest energy that is looked at, so no onset is given. A clear window, in which it stays under 1 just above the plasmon, is looked for only where the plasmon lies under 5 eV.", "At 633 nm, depending on the polarisation, it reflects 63% across c and 66% along c, a contrast of 4 points by the unrounded values.", "The absorption of a small sphere of it in water has no strong, clear peak between 0.5 and 5 eV, but rises to 113 μm² per μm³ by 5 eV. The sphere's plasmon needs ε₁ near −3.5 and a small ε₂.", "From 7.13 eV to 7.38 eV, ε₁ is negative for one polarisation and positive for another. But to count as hyperbolic it has to be larger in size than ε₂ in both, and no such range is 0.05 eV wide. Within that stretch it comes nearest at 7.24 eV, where ε is −0.84 + 4.2i across c and 0.20 + 4.3i along c.", "The remaining notes are on the crystal's structure and ground state.", "Another structure of this formula, one from the Materials Project in space group Pm-3m, lies 14 meV per atom below the crystal."]}, "run_times": {"this_property": ["r²SCAN single point with independent-particle optics (4 atoms, 4,704 k-points, 36 empty bands, spin-polarised): 17 min on 4 vCPUs (AMD EPYC)."]}}